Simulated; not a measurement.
{"formula": "Zr3PbO", "space_group": "Cmcm", "property": "surface energy and work function", "of": {"face": "(0 1 0)", "termination": "half a plane of Pb, with 2 Zr at 1.42 Å beneath it as cut"}, "method": {"name": "r²SCAN on a slab", "program": "dft", "known_error": "In our r²SCAN tests, work functions were 0.2 eV too low on average and up to 0.7 (37 faces of 16 crystals), and five elements' mean surface energies within 21% of measurement; compounds' are untested."}, "notes": ["The surface stress is rough: in our test on one face of a metal, it went from 0.8 to 1.9 N/m with the mesh and the thickness.", "The cut leaves half of one plane on each side, and a face that ends in a whole plane can have very different values.", "The cut breaks 24.7 Zr–Pb (2.99 to 3.00 Å) and 12.3 Zr–Zr (3.46 Å) bonds per nm², for the two new faces together.", "The slab is bare and stoichiometric. A learned potential (PET-OMat) chose its cut and starting positions, from which r²SCAN relaxed it. A reconstruction may have been missed, and no other thickness was tried.", "The values leave out spin–orbit coupling."], "structure": {"cell": {"a": 3.583, "b": 11.523, "c": 9.04}, "sites": [["Zr", "4c", 0, 0.0422, 0.25], ["Zr", "8f", 0, 0.3748, 0.0385], ["Pb", "4c", 0, 0.7514, 0.25], ["O", "4a", 0, 0, 0]], "relaxed_in": "r²SCAN", "starting_structure": "a calculated one from the Open Quantum Materials Database", "slab": {"atoms": 30, "thickness_A": 17.3, "surface_cell": {"a": 3.58, "b": 9.04, "gamma": 90.0}}}, "values": {"surface_energy_J_per_m2": 1.44, "work_function_eV": 4.37, "tensile_surface_stress_averaged_over_directions_N_per_m": 3.0, "outer_atoms_move_out_from_slab_middle_A": {"Pb": 0.13}}, "ground_state": {"method": "r²SCAN", "program": "dft", "energy_above_hull_meV_per_atom": 120, "magnetic_order": "none"}, "notes_on_the_results": {"notes": ["Another cut of this face gives 1.54 J/m², as the mean of its two sides."]}, "run_times": {"this_property": ["The learned potential PET-OMat, first guess at the structure, which DFT may not use (10 atoms): 6 s on 4 vCPUs (AMD EPYC).", "The learned potential PET-OMat, screening and relaxations of candidate slabs, 3 runs (at most 112 atoms): from 38 s (1 face) to 3.5 min (14 faces) on 16 vCPUs (AMD EPYC), summing to 4.8 min.", "r²SCAN relaxation in a fixed cell, 4 runs (cell with vacuum): from 36 s (30 atoms, 44 k-points, 6 steps) to 84 s (20 atoms, 66 k-points, 5 steps) on 16 vCPUs (Intel Xeon), summing to 4.0 min.", "r²SCAN single point, 5 runs: from 27 s (10 atoms, 1,152 k-points) to 2.1 min (30 atoms, 96 k-points, cell with vacuum) on 16 vCPUs (Intel Xeon), summing to 5.7 min.", "r²SCAN single point, 2 runs (10 atoms): 39 s (1,152 k-points) and 96 s (1,050 k-points) on 4 vCPUs.", "Together these used 4.0 vCPU-hours.", "These runs were for 4 cuts of its faces together."]}}